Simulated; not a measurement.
{"formula": "NbSbF10", "space_group": "P-1", "property": "surface energy and band edges", "of": {"face": "(0 0 1)", "termination": "F, with F at 0.42 Å and F at 0.73 Å beneath it as cut"}, "method": {"name": "r²SCAN+rVV10 on a slab, with HSE06 for the band edges that are marked so", "program": "dft", "known_error": "In our tests on ten faces, ionisation energies were on average 0.4 eV off in HSE06 and 0.8 in r²SCAN, and up to 1.1 and 1.7 too low (MgO), and seven faces' affinities 0.3 and 0.4 eV off on average, and up to 0.9 and 1.2; the surface energy is untested."}, "notes": ["Layers, chains or molecules can stay where the learned potential left them, with forces under the limit, so the outer atoms' moves are unsure.", "The cut breaks no bond between nearest neighbours.", "The slab is bare and stoichiometric. A learned potential (PET-OMat) chose its cut and starting positions, from which r²SCAN+rVV10 relaxed it, with its middle held. A reconstruction may have been missed.", "The values leave out spin–orbit coupling.", "The remaining notes are on the crystal's structure and ground state.", "The gap of a halide in r²SCAN+rVV10 is typically 25 to 35% too narrow, by our tests."], "caution": "The crystal's structure or ground state is in some doubt; see the notes after the results.", "structure": {"cell": {"a": 5.526, "b": 7.082, "c": 9.167, "alpha": 87.46, "beta": 74.67, "gamma": 79.64}, "sites": [["Nb", "2i", 0.1698, 0.3587, 0.2123], ["Sb", "2i", 0.4712, 0.2316, 0.6876], ["F", "2i", -0.0309, 0.8172, 0.8606], ["F", "2i", 0.0438, 0.3345, 0.4171], ["F", "2i", 0.2099, 0.4644, 0.7411], ["F", "2i", 0.2018, 0.5356, 0.0567], ["F", "2i", 0.2139, 0.0955, 0.6862], ["F", "2i", 0.258, 0.975, 0.3566], ["F", "2i", 0.2931, 0.5946, 0.3039], ["F", "2i", 0.4352, 0.197, 0.8955], ["F", "2i", 0.4837, 0.7017, 0.5154], ["F", "2i", 0.501, 0.2432, 0.1794]], "relaxed_in": "r²SCAN+rVV10", "starting_structure": "a measured one from the Crystallography Open Database", "slab": {"atoms": 72, "thickness_A": 26.5, "surface_cell": {"a": 5.53, "b": 7.08, "gamma": 79.6}}}, "values": {"surface_energy_J_per_m2": 0.12, "ionisation_energy_eV": 10.69, "electron_affinity_eV": 5.23, "ionisation_energy_hse06_eV": 11.92, "electron_affinity_hse06_eV": 4.9, "gap_at_face_eV": 5.46, "tensile_surface_stress_averaged_over_directions_N_per_m": 0.0, "outer_atoms_move_out_from_slab_middle_A": {"F": -0.01}}, "ground_state": {"method": "r²SCAN+rVV10", "program": "dft", "energy_above_hull_meV_per_atom": 0, "magnetic_order": "none"}, "notes_on_the_results": {"notes": ["Another cut of this face gives 0.14 J/m².", "The remaining notes are on the crystal's structure and ground state.", "The crystal's relaxation moved far from the starting structure.", "Its volume ends 10% smaller than in the measured structure from which it began. The calculation leaves out thermal and zero-point expansion."]}, "run_times": {"this_property": ["The learned potential PET-OMat, first guess at the structure, which DFT may not use (24 atoms): 14 s on 4 vCPUs (Intel Xeon).", "The learned potential PET-OMat, screening and relaxations of candidate slabs, 4 runs: from 3.4 min (at most 128 atoms, 1 face) to 10 min (at most 128 atoms, 14 faces) on 16 vCPUs, summing to 24 min.", "r²SCAN+rVV10 relaxation in a fixed cell, 8 runs (cell with vacuum): from 29 s (48 atoms, 9 k-points, 6 steps) to 2.0 min (192 atoms, 3 k-points, 6 steps) on 16 vCPUs (AMD EPYC), summing to 6.8 min.", "r²SCAN+rVV10 single point, 15 runs: from 8 s (24 atoms, 36 k-points) to 2.0 min (192 atoms, 4 k-points, cell with vacuum) on 16 vCPUs (AMD EPYC), summing to 7.7 min.", "r²SCAN+rVV10 single point with band energies, 5 runs: from 8 s (24 atoms, 24 k-points, bands at 1 k-point) to 5.3 min (192 atoms, 4 k-points, bands at 14 k-points, cell with vacuum) on 16 vCPUs (AMD EPYC), summing to 9.1 min.", "r²SCAN+rVV10 single point with band energies (24 atoms, 18 k-points, bands at 1 k-point): 10 s on 4 vCPUs (AMD EPYC).", "HSE06 single point with band energies (24 atoms, 18 k-points, bands at 1 k-point): 23 s on 16 vCPUs (AMD EPYC).", "HSE06 single point, 3 runs (48 atoms, 6 k-points, cell with vacuum): 14 min each on 16 vCPUs (AMD EPYC), summing to 42 min.", "HSE06 single point (120 atoms, 3 k-points, cell with vacuum): 54 min on 32 vCPUs (AMD EPYC).", "Together these used 53 vCPU-hours.", "These runs were for 4 cuts of its faces together."]}}